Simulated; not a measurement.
{"formula": "SrEu2V2O8", "space_group": "R-3m", "property": "magnetic ground state among collinear orders", "method": {"name": "r²SCAN", "program": "dft", "known_error": "On compounds whose moments are Eu's in our tests, it told rightly whether a magnet has a net moment or is an antiferromagnet in 40 of 65, gave a net moment to 25 of the 51 antiferromagnets, and gave moments to all 6 that have no magnetic order. Its competing phases and elements may have used any of our builds. Put on one zero, their energies agreed within 0.13 meV per atom in nine of ten, but about one magnetic run in fifty ended in another state."}, "notes": ["The moments are spins alone, and a site's is that within a sphere whose radius is about 0.4 of its atom's shortest bond.", "r²SCAN can make the volume of a compound of divalent Eu 5% too small.", "r²SCAN puts europium's filled 4f states too high, so the real gap may be much wider than r²SCAN's."], "caution": "Some of these results are doubtful; see the notes after them.", "structure": {"cell": {"a": 5.578, "c": 19.855}, "sites": [["Sr", "3a", 0, 0, 0], ["Eu", "6c", 0, 0, 0.2011], ["V", "6c", 0, 0, 0.4064], ["O", "6c", 0, 0, 0.3206], ["O", "18h", 0.166, 0.834, 0.1028]], "relaxed_in": "r²SCAN", "starting_structure": "a calculated one from the Open Quantum Materials Database"}, "values": {"magnetic_order": "ferromagnetic", "kind_of_order_is_decided_in_this_method": true, "net_moment_μB_per_formula_unit": 14.0, "magnetisation_T": 0.91, "site_moments_μB": {"Eu": 6.59, "V": 0.13}, "list_of_orders": [{"order": "parallel spins", "energy_meV_per_magnetic_atom": 0}, {"order": "spins opposed in none of the Eu–Eu pairs at 3.50 Å, none at 5.58 Å and all at 6.16 Å", "energy_meV_per_magnetic_atom": 6.3}, {"order": "spins opposed in 1/6 of the Eu–Eu pairs at 3.50 Å, 1/3 at 5.58 Å and 2/3 at 6.16 Å", "energy_meV_per_magnetic_atom": 8.0}, {"order": "spins opposed in 1/3 of the Eu–Eu pairs at 3.50 Å, 2/3 at 5.58 Å and 2/3 at 6.16 Å", "energy_meV_per_magnetic_atom": 9.5}]}, "ground_state": {"method": "r²SCAN", "program": "dft", "energy_above_hull_meV_per_atom": 12}, "notes_on_the_results": {"notes": ["By their coarse meshes of k-points, the list's energies can be several meV off.", "The pairs that O bridges at over 140° are Eu–O–Eu at 5.58 Å (156°).", "This is the lowest state found from nine collinear starts. The list's distances and energies, per Eu, are from rougher runs with fewer k-points, on the structure relaxed from parallel spins. With the full k-points, and relaxed only where that promised a gain, the best other state lies 6.3 meV per Eu higher. The list leaves out further states, from +9.5 up."]}}